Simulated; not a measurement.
{"formula": "KBaMnCl5", "space_group": "C2/c", "property": "effective masses", "method": {"name": "r²SCAN+U+rVV10 without spin–orbit coupling or phonons, as the bare bands' conductivity masses, averaged over each edge's carriers at 300 K", "program": "The DFT code and BoltzTraP2 26.3.1"}, "notes": ["A carrier's mass is the harmonic mean over directions.", "The distance to the next band is the least at one k-point, among the states within 0.1 eV of the edge.", "A density-of-states mass is that of one band with both spins which would hold as many carriers.", "The moments are held in their order, which a real crystal may have lost at 300 K. Another order, even of nearly the same energy, can halve or double a heavy mass.", "These masses can depend strongly on the U, and with the same U two codes differed by a quarter in one of our tests. Real carriers in such a crystal may hop as small polarons, which are left out.", "The remaining notes are on the crystal's structure and ground state.", "In our tests on five chlorides and bromides, the gap in r²SCAN with a U was up to 1.5 eV too narrow.", "r²SCAN+U+rVV10 can choose the wrong magnetic order, or give one to a crystal that really has none."], "caution": "Some of these results are doubtful; see the notes after them.", "values": {"electron_mass_mₑ": 0.48, "electron_masses_by_direction_mₑ": {"at 12° from the normal to the bc plane": 0.45, "along b": 0.47, "at 12° from c": 0.52}, "electron_density_of_states_mass_mₑ": 0.3, "effective_density_of_conduction_states_at_300_K_per_cm3": 4.1e+18, "conduction_bottom_at": "Γ", "distance_to_the_next_conduction_band_of_its_spin_eV": 1.1, "distance_to_the_conduction_bottom_of_the_other_spin_eV": 0.32, "hole_mass_mₑ": 6.7, "hole_masses_by_direction_mₑ": {"at 4° from the normal to the bc plane": 3.6, "along b": 12, "at 4° from c": 12}, "hole_density_of_states_mass_mₑ": 3.3, "effective_density_of_valence_states_at_300_K_per_cm3": 1.5e+20, "valence_top_at": "Γ", "distance_to_the_next_valence_band_of_its_spin_eV": 0.0, "distance_to_the_valence_top_of_the_other_spin_eV": 0.47}, "structure": {"cell": {"a": 9.026, "b": 12.556, "c": 10.041, "beta": 108.9}, "sites": [["K", "4e", 0, 0.3641, 0.25], ["Ba", "4a", 0, 0, 0], ["Mn", "4e", 0, 0.6827, 0.25], ["Cl", "4e", 0, 0.123, 0.25], ["Cl", "8f", 0.1493, 0.2021, 0.6566], ["Cl", "8f", 0.1513, 0.43, 0.9353]], "relaxed_in": "r²SCAN+U+rVV10 (U = 1.7 eV on Mn)", "starting_structure": "a calculated one from the Alexandria database"}, "ground_state": {"method": "r²SCAN+U+rVV10", "program": "dft", "energy_above_hull_meV_per_atom": 131, "magnetic_order": "ferromagnetic", "kind_of_order_is_decided_in_this_method": false}, "notes_on_the_results": {"notes": ["The remaining notes are on the crystal's structure and ground state.", "The magnetic order is undecided, since the lowest states are too close to rank with confidence.", "The gap depends on the order: in r²SCAN+U+rVV10 and on the same k-points, another state, with opposed spins and no net moment, has a gap that is 0.22 eV wider."], "on_the_method": {"known_error": "We have no test on magnets or on bands as narrow as its holes', whose masses depend strongly on the functional and the U, and whose real carriers often hop as small polarons."}}, "run_times": {"this_property": ["r²SCAN+U+rVV10 single point with band energies, 6 runs (16 atoms, 84 k-points, spin-polarised): from 9 s (bands at 5 k-points) to 1.9 min (bands at 161 k-points) on 16 vCPUs, summing to 6.4 min.", "BoltzTraP2, band interpolation and Boltzmann transport (16 atoms, 14 bands, 369 irreducible k-points): 13 s on 4 vCPUs (AMD EPYC).", "Together these used 1.7 vCPU-hours."]}}